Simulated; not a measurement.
{"formula": "In2TiBr2Cl4", "space_group": "C2/m", "property": "relaxed structure and formation energy", "method": {"name": "r²SCAN+U+rVV10 (U = 1.4 eV on Ti)", "program": "dft", "known_error": "On oxides and halides with a U in our tests, it missed measured formation enthalpies by 0.03 eV per atom and volumes by 2% on average. Its competing phases and elements may have used any of our builds. Put on one zero, their energies agreed within 0.13 meV per atom in nine of ten, but about one magnetic run in fifty ended in another state."}, "notes": ["A learned potential took the relaxation's first steps, and DFT finished it. No distortion of lower symmetry was looked for, except any that an order of spins or orbitals brings, so the crystal may be unstable against one.", "The hull is built from a list of measured and predicted phases of these elements, in the same method. Most of those were relaxed by a learned potential and then loosely by DFT, which in a few left the potential's cell as it was.", "The energies of the metals with a U, and of O₂, F₂ and Cl₂, each have a shift that is fitted to measured formation enthalpies.", "The formation energy is relative to fcc In, Ti's fitted energy, solid Br₂ and Cl₂'s fitted energy.", "Our list of phases has no other structure of this formula, so none was compared.", "In our tests on five chlorides and bromides, the gap in r²SCAN with a U was up to 1.5 eV too narrow."], "structure": {"cell": {"a": 12.364, "b": 6.861, "c": 6.922, "beta": 124.57}, "sites": [["In", "4i", 0.2463, 0, 0.7713], ["Ti", "2a", 0, 0, 0], ["Br", "4i", 0.2469, 0, 0.2906], ["Cl", "8j", 0.0195, 0.2403, 0.7819]], "relaxed_in": "r²SCAN+U+rVV10 (U = 1.4 eV on Ti)", "before_relaxation": {"source": "a calculated one from the Alexandria database", "space_group": "C2/m", "cell": {"a": 12.571, "b": 6.99, "c": 7.44, "beta": 124.53}, "sites": [["In", "4i", 0.2449, 0, 0.7705], ["Ti", "2a", 0, 0, 0], ["Br", "4i", 0.2373, 0, 0.3151], ["Cl", "8j", 0.0427, 0.2374, 0.8236]]}}, "values": {"formation_energy_eV_per_atom": -1.307, "energy_above_hull_meV_per_atom": 64, "band_gap_eV": 1.2, "gap_is_direct": false, "least_direct_gap_eV": 1.45, "density_g_per_cm3": 3.98, "volume_Å3_per_atom": 26.86, "magnetic_order": "none", "dimensions_of_bonding": 3, "is_polar": false, "nearest_neighbours_Å": {"Ti–Cl": 2.34, "Ti–Br": 2.53, "In–Cl": 3.29}, "neighbours": {"In": "8 Cl (4 at 3.29 to 3.31 and 4 at 3.73 to 3.78 Å) and 4 Br (1 at 3.33, 2 at 3.46 and 1 at 3.59 Å)", "Ti": "4 Cl at 2.34 Å and 2 Br at 2.53 Å [TiCl₄Br₂ octahedron]", "Br": "1 Ti at 2.53 Å and 3 In (1 at 3.33 and 2 at 3.46 Å)", "Cl": "1 Ti at 2.34 Å and 4 In (2 at 3.29 to 3.31 and 2 at 3.73 to 3.78 Å)"}, "lowest_mixture_of_other_formulas": [{"formula": "TiCl3", "space_group": "P-1", "share_of_atoms": 0.444, "formation_energy_eV_per_atom": -1.898, "structure_is_from": "the Materials Project"}, {"formula": "In7Br9", "space_group": "Pa-3", "share_of_atoms": 0.296, "formation_energy_eV_per_atom": -0.812, "structure_is_from": "the Materials Project"}, {"formula": "InCl3", "space_group": "C2/m", "share_of_atoms": 0.148, "formation_energy_eV_per_atom": -1.377, "structure_is_by_analogy": true}, {"formula": "InBr", "space_group": "Cmcm", "share_of_atoms": 0.111, "formation_energy_eV_per_atom": -0.741, "structure_is_from": "the Materials Project"}], "energy_above_that_mixture_meV_per_atom": 64}, "notes_on_the_results": {"notes": ["Through its 4 Br and 8 Cl, In shares faces with 6 In and 4 Ti, and corners with 12 In. Through its 2 Br and 4 Cl, Ti shares faces with 8 In.", "No moments survive from a start with parallel spins.", "Occupations of the d shells' natural orbitals, out of 1 for each spin, with U = 1.4 eV on Ti: Ti, 0.36, 0.34, 0.17, 0.16 × 2 in both spins.", "The band gap is indirect, from the zone-boundary point k = (0.5, 0.5, −0.5) to Γ. The least direct gap lies at the zone-boundary point k = (0.5, 0.5, −0.5). Here k is in the reciprocal axes of the conventional cell."]}, "run_times": {"relaxation_and_ground_state": ["The learned potential PET-MAD, first guess at the structure, which DFT may not use (9 atoms): 15 s on 4 vCPUs (AMD EPYC).", "r²SCAN+U+rVV10 single point (9 atoms, 48 k-points, spin-polarised): 17 s on 4 vCPUs (Intel Xeon).", "r²SCAN+U+rVV10 relaxation, 2 runs (9 atoms): 12 s (162 k-points, 2 steps) and 13 s (48 k-points, 9 steps) on 16 vCPUs (Intel Xeon).", "r²SCAN+U+rVV10 single point with band energies, 2 runs (9 atoms, 162 k-points): 8 s (bands at 69 k-points) and 9 s (bands at 12 k-points) on 16 vCPUs (Intel Xeon).", "Together these used 13 vCPU-minutes."]}}